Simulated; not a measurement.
{"formula": "In6S7", "space_group": "P2_1/m", "property": "the gap in a hybrid whose share of exact exchange follows the crystal's screening", "method": {"name": "a dielectric-dependent hybrid, starting from the crystal as relaxed in r²SCAN", "program": "dft", "run_in": "DD-r²SCANH with spin–orbit coupling", "in_general": "DD-r²SCANH is r²SCAN with a share 1/ε∞ of exact exchange at every range. Elements beyond Ni bring spin–orbit coupling, except beside some lanthanides. Zero-point motion, narrowing wide gaps by up to 1 eV, is omitted. Allowing for both, over 39 solids (Riemelmoser et al., 2026, Nat. Commun. 17, 8323) its mean error was 0.1 eV for gaps under 4.5 eV and 0.4 above. HSE06 rivals it only below 2 eV. The DFT code gives the permittivity and the levels, and our own scripts find the band edges among them.", "caveats": ["This hybrid has no fitted number, but its authors chose r²SCAN as its base by agreement with measured band gaps, and this crystal may have been among those compared."]}, "notes": ["The DFT code calculated the crystal as relaxed in r²SCAN, with no atom moved, in the dielectric-dependent hybrid DD-r²SCANH, which here is r²SCAN with 11.4% exact exchange at every range."], "structure": {"cell": {"a": 9.168, "b": 3.906, "c": 17.39, "beta": 101.98}, "sites": [["In", "2e", 0.0239, 0.25, 0.1035], ["In", "2e", 0.0711, 0.25, 0.6238], ["In", "2e", 0.327, 0.25, 0.9689], ["In", "2e", 0.4719, 0.25, 0.7768], ["In", "2e", 0.6442, 0.25, 0.4531], ["In", "2e", 0.8172, 0.25, 0.6875], ["S", "2e", 0.1163, 0.25, 0.8485], ["S", "2e", 0.1671, 0.25, 0.4971], ["S", "2e", 0.2381, 0.25, 0.2286], ["S", "2e", 0.537, 0.25, 0.0894], ["S", "2e", 0.5583, 0.25, 0.5898], ["S", "2e", 0.7511, 0.25, 0.324], ["S", "2e", 0.8313, 0.25, 0.9675]], "relaxed_in": "r²SCAN", "starting_structure": "a measured one from the Crystallography Open Database"}, "values": {"band_gap_by_DD-r²SCANH_in_eV": 0.95, "excess_of_the_least_direct_gap_over_the_band_gap_by_DD-r²SCANH_in_eV": 0, "electronic_permittivity_by_r²SCAN": 8.76}, "notes_on_the_results": {"notes": ["That share is the inverse of the electronic permittivity, which by perturbation theory in r²SCAN is 8.76, the mean of the principal values 8.57, 8.61 and 9.10.", "Band gap in DD-r²SCANH, with spin–orbit coupling: 0.95 eV, direct, at the zone-boundary point k = (0, 0, 0.5). Without the coupling the band gap is the same. The change that the coupling makes was found on a coarser k-mesh. Here k is in the reciprocal axes of the conventional cell."]}, "run_times": {"this_calculation": ["r²SCAN DFPT permittivity and Born charges with their ground state (26 atoms, 72 k-points, further k-points of its own for the field's response): 3.6 min on 16 vCPUs (AMD EPYC).", "r²SCAN-based global hybrid single point (26 atoms, 30 k-points): 3.8 min on 32 vCPUs (AMD EPYC).", "r²SCAN-based global hybrid single point (26 atoms, 15 k-points): 4.3 min on 16 vCPUs (Intel Xeon).", "r²SCAN-based global hybrid single point with band energies (26 atoms, 30 k-points, bands at 4 k-points): 4.4 min on 32 vCPUs (AMD EPYC).", "r²SCAN-based global hybrid single point with band energies (26 atoms, 15 k-points, bands at 5 k-points): 8.5 min on 16 vCPUs (Intel Xeon).", "r²SCAN+SOC single point with band energies (26 atoms, 24 k-points, with a search for the band edges over many further k-points): 67 s on 16 vCPUs (Intel Xeon).", "r²SCAN-based global hybrid+SOC single point (26 atoms, 15 k-points): 14 min on 32 vCPUs (AMD EPYC).", "r²SCAN-based global hybrid+SOC single point with band energies (26 atoms, 15 k-points, bands at 1 k-point): 59 min on 8 vCPUs (AMD EPYC).", "Together these used 24 vCPU-hours."]}}